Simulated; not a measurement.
{"formula": "BiTa7O19", "space_group": "P6_322", "property": "electric field gradients and quadrupole couplings", "method": {"name": "r²SCAN", "program": "dft", "known_error": "In our tests on 74 crystals, 83 quadrupole couplings of various elements lay typically 10% from the measured ones, and within 25% four times in five, though small ones can be far off."}, "notes": ["The gradients are for atoms at rest. Vzz is the tensor's principal value of largest size. A coupling is the size of eQVzz/h, for the isotope's tabulated quadrupole moment Q (Stone, IAEA, INDC(NDS)-0833, 2021, and for Bi arXiv:2503.19488). A site's number counts its element's sites in the structure's order. The gradients are calculated with harder PAW data than usual, which can change the gradients at elements other than Bi by about a tenth.", "Spin–orbit coupling is left out, which can move the gradients at and beside Bi and Ta. In our tests it moved some heavy elements' by next to nothing, and Bi's in Bi₂Se₃ by over half.", "The remaining notes are on the crystal's structure and ground state.", "With spin–orbit coupling a gap in r²SCAN is usually too narrow, so it needn't be nearer the real one than the gap without."], "caution": "The crystal's structure or ground state is in some doubt; see the notes after the results.", "structure": {"cell": {"a": 6.237, "c": 20.11}, "sites": [["Bi", "2c", "1/3", "2/3", 0.25], ["Ta", "2d", "1/3", "2/3", 0.75], ["Ta", "12i", 0.0026, 0.3597, 0.9059], ["O", "4f", "1/3", "2/3", 0.1125], ["O", "4f", "1/3", "2/3", 0.5907], ["O", "6g", 0.3968, 0, 0], ["O", "12i", 0.0024, 0.2459, 0.4036], ["O", "12i", 0.0478, 0.4302, 0.8065]], "relaxed_in": "r²SCAN", "starting_structure": "a calculated one from the Materials Project"}, "values": {"sites": {"Bi": {"Vzz_1e21_V_per_m2": 10.6, "asymmetry": 0.0, "Vzz_axis": "along c", "isotope": "209Bi", "quadrupole_coupling_size_MHz": 108, "highest_NQR_line_MHz": 17.9}, "Ta1": {"Vzz_1e21_V_per_m2": 0.053, "asymmetry": 0.0, "isotope": "181Ta", "quadrupole_coupling_size_MHz": 4.05, "highest_NQR_line_MHz": 0.867}, "Ta2": {"Vzz_1e21_V_per_m2": 27.2, "asymmetry": 0.45, "isotope": "181Ta", "quadrupole_coupling_size_MHz": 2085, "highest_NQR_line_MHz": 438}, "O1": {"Vzz_1e21_V_per_m2": -0.44, "asymmetry": 0.0, "isotope": "17O", "quadrupole_coupling_size_MHz": 0.275, "highest_NQR_line_MHz": 0.083}, "O2": {"Vzz_1e21_V_per_m2": -3.52, "asymmetry": 0.0, "isotope": "17O", "quadrupole_coupling_size_MHz": 2.18, "highest_NQR_line_MHz": 0.653}, "O3": {"Vzz_1e21_V_per_m2": 2.32, "asymmetry": 0.26, "isotope": "17O", "quadrupole_coupling_size_MHz": 1.43, "highest_NQR_line_MHz": 0.424}, "O4": {"Vzz_1e21_V_per_m2": 2.58, "asymmetry": 0.33, "isotope": "17O", "quadrupole_coupling_size_MHz": 1.6, "highest_NQR_line_MHz": 0.469}, "O5": {"Vzz_1e21_V_per_m2": -1.94, "asymmetry": 0.08, "isotope": "17O", "quadrupole_coupling_size_MHz": 1.2, "highest_NQR_line_MHz": 0.36}}}, "ground_state": {"method": "r²SCAN", "program": "dft", "energy_above_hull_meV_per_atom": 9, "magnetic_order": "none"}, "notes_on_the_results": {"notes": ["By Löwdin's projections, Bi's p orbital along the axis of Vzz holds 0.46 electrons, and the two across it 0.48 each on average. These counts move charge from anions to cations, so they compare only between sites with like neighbours, and to about 0.03 electron. In our tests an imbalance of under 0.2 electron followed the gradient poorly.", "The remaining notes are on the crystal's structure and ground state.", "The crystal lies 9 meV per atom above another structure of this formula, a measured one (COD 1561859) in space group P-6c2.", "The ground state's band edges weren't searched for again with spin–orbit coupling, so its gap with that may be too wide.", "Without spin–orbit coupling, a wide gap in r²SCAN of an oxide of Bi is typically within about 10% of the measured edge of absorption."]}, "run_times": {"this_property": ["r²SCAN single point with electric field gradients (54 atoms, 72 k-points, 800 eV cutoff): 1.8 min on 16 vCPUs (AMD EPYC).", "r²SCAN single point (54 atoms, 72 k-points): 40 s on 16 vCPUs (AMD EPYC).", "Together these used 39 vCPU-minutes."]}}